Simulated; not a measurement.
{"formula": "KAl3(SO4)2(OH)6", "space_group": "R-3m", "property": "relaxed structure and ground state", "method": {"name": "r²SCAN+D3", "program": "dft", "in_general": "The crystal is relaxed with density functional theory in a plane-wave PAW code, using r²SCAN+D3, with spin. That is r²SCAN, a meta-GGA functional, with the D3(BJ) correction for dispersion forces. DFT starts from a learned potential's guess (PET-MAD or PET-OMat) where that lies near the starting structure, and from the starting structure too where the guess goes far. A few collinear magnetic orders are tried wherever a moment survives, and the relaxation keeps the starting symmetry unless such an order lowers it. All this is at 0 K, for perfectly ordered crystals, without zero-point energy, spin–orbit coupling or a Hubbard U. D3 adds an attraction between pairs of atoms, whose strength goes by their elements and their numbers of neighbours. It is used with Becke–Johnson damping and without its three-body term. D4 has one, but its pair terms differ too, since they depend on charges and have other fitted numbers. In the binding between layers, chains or molecules, that difference outweighed the triples in about half of 38 crystals that we compared. For some elements the pairs' strength can change abruptly with the number of neighbours, which put steps of up to 75 meV per atom in the energies of their measured crystals as we scaled the cells. Such steps turned up with Cr, Mn, Fe, Co, Ni, Ge, Mo, Tc, Ru, Pd, In, Sn, W, Re, Tl and Pb, though seldom with some of them."}, "structure": {"cell": {"a": 6.972, "c": 17.015}, "sites": [["K", "3a", 0, 0, 0], ["Al", "9d", 0.5, 0, 0.5], ["H", "18h", 0.1364, 0.8636, 0.5535], ["S", "6c", 0, 0, 0.3052], ["O", "6c", 0, 0, 0.391], ["O", "18h", 0.1156, 0.8844, 0.7245], ["O", "18h", 0.1262, 0.8738, 0.1402]], "relaxed_in": "r²SCAN+D3", "starting_structure": "a measured one from the Crystallography Open Database", "before_relaxation": {"space_group": "R-3m", "cell": {"a": 7.02, "c": 17.223}, "sites": [["K", "3a", 0, 0, 0], ["Al", "9d", 0.5, 0, 0.5], ["H", "18h", 0.1593, 0.8407, 0.5467], ["S", "6c", 0, 0, 0.3029], ["O", "6c", 0, 0, 0.3871], ["O", "18h", 0.1155, 0.8845, 0.7266], ["O", "18h", 0.1259, 0.8741, 0.1426]]}}, "values": {"volume_Å3_per_atom": 9.18, "density_g_per_cm3": 2.88, "formation_energy_eV_per_atom": -2.031, "band_gap_eV": 6.63, "least_direct_gap_eV": 7.14, "magnetic_order": "none"}, "measured": ["Measured at an unlisted temperature: a = 7.020 Å and c = 17.223 Å (Neues Jahrbuch für Mineralogie, Monatshefte, page 406, 1976; COD 9009284). The relaxed volume is 2.5% smaller. In the measured cell, the relaxed fractional coordinates put every atom but H within 0.07 Å of its measured place, and every H within 0.31 Å. A measured place of H is often rough, above all where it was found with X-rays, which hardly see H and put it too near the atom that it is bonded to."], "notes_on_the_results": {"notes": ["Relaxed KAl₃(SO₄)₂(OH)₆: space group R-3m, 26 atoms in the primitive cell, 9.18 Å³ per atom, 2.88 g/cm³", "Neighbours: K has 12 O (6 at 2.81 and 6 at 2.83 Å) [distorted KO₁₂ icosahedron]. Al has 6 O (4 at 1.87 and 2 at 1.95 Å) [AlO₆ octahedron]. H has 1 O at 0.97 Å, and faces 1 O at 1.90 Å (O–H···O 178°). S has 4 O (1 at 1.46 and 3 at 1.48 Å). O1 has 1 S at 1.46 Å. O2 has 1 S at 1.48 Å, 1 Al at 1.95 Å (S–O–Al 128°) and 1 K at 2.81 Å. O3 has 1 H at 0.97 Å, 2 Al at 1.87 Å (Al–O–Al 137°) and 1 K at 2.83 Å. The shortest K–Al distance is 3.48 Å and Al–Al 3.49 Å.", "DFT ends in this structure both from the starting structure and from a learned potential's guess.", "Formation energy: −2.031 eV per atom, from bcc K (space group Im-3m), fcc Al (space group Fm-3m), H₂ molecules, orthorhombic S₈ (space group Fddd) and O₂ molecules.", "Magnetism: no moments survive from a start with parallel spins.", "Band gap (r²SCAN+D3): 6.63 eV, indirect, from the zone-boundary point k = (0.5, 0, 0.5) to Γ. The least direct gap is 7.14 eV, at Γ. Here k is in the reciprocal axes of the conventional cell."]}, "run_times": {"this_calculation": ["r²SCAN+D3 single point, 3 runs (26 atoms): from 10 s (196 k-points) to 15 s (50 k-points, spin-polarised) on 4 vCPUs (AMD EPYC), summing to 39 s.", "r²SCAN+D3 relaxation (26 atoms, 50 k-points, 8 steps): 9 s on 16 vCPUs (Intel Xeon).", "r²SCAN+D3 relaxation (26 atoms, 3×3×3 k-mesh, 10 steps): 20 s on 4 vCPUs (AMD EPYC).", "r²SCAN+D3 single point with band energies (26 atoms, 50 k-points, bands at 33 k-points): 8 s on 16 vCPUs (Intel Xeon).", "r²SCAN+D3 single point with band energies (26 atoms, 50 k-points, bands at 8 k-points): 6 s on 4 vCPUs (AMD EPYC).", "s-dftd3, D3 dispersion energies at several volumes (26 atoms): 1 s on 4 vCPUs (Intel Xeon).", "Together these used 8.9 vCPU-minutes."]}}